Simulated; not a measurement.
{"formula": "LiLaBi", "space_group": "P6_3/mmc", "property": "plasma frequency and Fermi velocity", "method": {"name": "r²SCAN+rVV10", "program": "The DFT code and BoltzTraP2 26.3.1", "known_error": "In our tests on 28 metals, its plasma frequencies missed the measured ones by 13% in the median and were mostly too high, most of all in the magnets Fe and FeSn, at 1.7 and 2.6 times the measured."}, "notes": ["BoltzTraP2 interpolated the bands from 675 irreducible k-points. The sums over the Fermi surface are at 300 K, without spin–orbit coupling. The plasma frequency is Drude's, unscreened. All electrons are taken to have one mean free path λ, which isn't calculated. Correlations that make electrons heavier are left out."], "structure": {"cell": {"a": 4.816, "c": 8.036}, "sites": [["Li", "2c", "1/3", "2/3", 0.25], ["La", "2a", 0, 0, 0], ["Bi", "2d", "1/3", "2/3", 0.75]], "relaxed_in": "r²SCAN+rVV10", "starting_structure": "a calculated one from the Alexandria database"}, "values": {"plasma_frequency_eV": 2.62, "rms_fermi_velocity_1e5_m_per_s": 3.21, "resistivity_times_mean_free_path_1e-16_ohm_m2": 25.0, "lowest_plasma_frequency_eV": 2.21, "highest_plasma_frequency_eV": 3.3, "resistivity_times_mean_free_path_along_best_axis_1e-16_ohm_m2": 14.7, "resistivity_times_mean_free_path_along_worst_axis_1e-16_ohm_m2": 38.4}, "ground_state": {"method": "r²SCAN+rVV10", "program": "dft", "energy_above_hull_meV_per_atom": 0, "magnetic_order": "none"}, "notes_on_the_results": {"notes": ["The plasma frequency is 2.21 eV in the ab plane and 3.30 along c, with a root mean square of 2.62. On their own k-mesh, these sums have 0.69 states per eV and atom at the Fermi level.", "The resistivity times λ is 38.4 × 10⁻¹⁶ Ω m² in the ab plane and 14.7 along c, with a harmonic mean of 25.0."]}, "run_times": {"this_property": ["r²SCAN+rVV10 single point with band energies, 2 runs (6 atoms, 320 k-points): 9 s (bands at 56 k-points) and 10 s (bands at 120 k-points) on 4 vCPUs (Intel Xeon).", "r²SCAN+rVV10 single point with band energies, 5 runs (6 atoms, 320 k-points): from 8 s (bands at 675 k-points) to 17 s (bands at 320 k-points) on 16 vCPUs (Intel Xeon), summing to 56 s.", "BoltzTraP2, band interpolation and Boltzmann transport, 4 runs (6 atoms, 4 bands): from 3 s (56 irreducible k-points) to 6 s (675 irreducible k-points) on 4 vCPUs (AMD EPYC), summing to 17 s.", "Together these used 17 vCPU-minutes."]}}